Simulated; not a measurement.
{"formula": "CaMnRhAs2", "space_group": "I-4m2", "property": "altermagnetism and spin splitting", "method": {"name": "r²SCAN", "program": "dft", "known_error": "Its classing of a given order agreed with a second analysis for all 137 antiferromagnets in our tests, so it is as sure as the calculated order and structure."}, "notes": ["In the calculated order, spins are opposed in half of the Mn–Mn pairs at 4.02 Å and in all at 5.68 Å. The real crystal's pattern can be another.", "The remaining notes are on the crystal's structure and ground state.", "r²SCAN can give a metal moments that are too large, or that the real one lacks, and can choose the wrong order."], "caution": "The crystal's structure or ground state is in some doubt; see the notes after the results.", "structure": {"cell": {"a": 4.016, "c": 11.608}, "sites": [["Ca", "2a", 0, 0, 0], ["Mn", "2c", 0, 0.5, 0.25], ["Rh", "2d", 0, 0.5, 0.75], ["As", "4e", 0, 0, 0.3765]], "relaxed_in": "r²SCAN", "starting_structure": "a calculated one from the Alexandria database"}, "values": {"is_altermagnet": false, "largest_spin_moment_within_a_sphere_μB": 3.62}, "ground_state": {"method": "r²SCAN", "program": "dft", "energy_above_hull_meV_per_atom": 97, "magnetic_order": "antiferromagnetic"}, "notes_on_the_results": {"notes": ["It isn't an altermagnet, since a translation takes one spin's atoms to the other's, which makes the two spins' bands the same at every k-point. None of the orders that were searched is one.", "The remaining notes are on the crystal's structure and ground state.", "In its magnetic order, a distortion strains the crystal by up to 0.4% and shifts atoms by up to 0.02 Å, which is averaged out in the structure that is given."]}}